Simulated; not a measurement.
{"formula": "Tb(SO4)(OH)", "space_group": "P2_1/c", "property": "band gap under pressure", "method": {"name": "r²SCAN, from cells of slightly less and more volume with the shape and atoms relaxed, at 0 K", "program": "our DFT code", "known_error": "In our tests of r²SCAN on nine mostly stiff crystals without moments, the gap's dE/d ln V was on average 1.0 eV from the measured one and its dE/dP 7 meV per GPa, though a soft crystal's error per GPa can be many times that; none of those tests used our PAW files with 4f in the core."}, "notes": ["With 4f held in the core, the band edges are those of the other electrons, and the real crystal may have a 4f level between them.", "The remaining notes are on the crystal's structure and ground state.", "Tb is calculated as trivalent, with its 4f electrons held in the core, so their moment and levels are left out. Its PAW file is pslibrary's, regenerated with an added f projector that was set by agreement with VASP.", "Tb's filled 4f level can really lie above the anions' bands, and narrow the gap greatly.", "The gap in r²SCAN is usually too narrow, unless a real 4f level lies inside it."], "caution": "Some of these results are doubtful; see the notes after them.", "values": {"gap_slope_with_pressure_meV_per_GPa": null, "gap_slope_with_log_volume_eV": null, "least_direct_gap_slope_with_log_volume_eV": -3.65, "hydrostatic_bulk_modulus_GPa": 68.0}, "structure": {"cell": {"a": 7.989, "b": 10.945, "c": 11.042, "beta": 132.5}, "sites": [["Tb", "4e", 0.2109, 0.0618, 0.3723], ["Tb", "4e", 0.2777, 0.5758, 0.5895], ["H", "4e", 0.0466, 0.12, 0.8821], ["H", "4e", 0.4493, 0.5874, 0.1431], ["S", "4e", 0.1336, 0.1713, 0.6345], ["S", "4e", 0.4091, 0.691, 0.366], ["O", "4e", 0.0293, 0.5459, 0.6298], ["O", "4e", 0.0482, 0.5953, 0.9027], ["O", "4e", 0.0962, 0.1995, 0.1565], ["O", "4e", 0.125, 0.1721, 0.4973], ["O", "4e", 0.2297, 0.6277, 0.3497], ["O", "4e", 0.3189, 0.7376, 0.206], ["O", "4e", 0.3542, 0.1263, 0.7832], ["O", "4e", 0.4069, 0.1045, 0.0711], ["O", "4e", 0.4854, 0.0126, 0.3566], ["O", "4e", 0.4933, 0.7058, 0.9799]], "relaxed_in": "r²SCAN", "starting_structure": "a measured one from the Crystallography Open Database"}, "ground_state": {"method": "r²SCAN", "program": "our DFT code", "energy_above_hull_meV_per_atom": 0, "band_gap_eV": 6.33, "magnetic_order_without_4f_moments": "none"}, "notes_on_the_results": {"notes": ["With 2% less and more volume (steps of 0.02 in ln V), and the shape and atoms relaxed, the pressure changes by +1.44 and −1.28 GPa, which is a bulk modulus of 68.0 GPa. Each 1% of volume changes a by 0.11%, b by 0.55% and c by 0.26%, and the angles too.", "The r²SCAN gap changes by +61 meV when squeezed and by −71 meV when stretched. Those make no single slope, as the bottom of the conduction bands moves to another k-point when squeezed. The squeezed side alone gives a dE/d ln V of −3.04 eV and the stretched side −3.56, and neither counts as a result.", "The least direct gap changes by +75 meV when squeezed and by −71 meV when stretched, so its dE/d ln V is −3.65 eV and its dE/dP is 53.7 meV per GPa."]}, "run_times": {"this_property": ["Our DFT code, r²SCAN relaxation in a fixed cell, 7 runs (64 atoms, 60 k-points): from 63 s (5 steps) to 3.9 min (7 steps) on 16 vCPUs, summing to 14 min.", "Our DFT code, r²SCAN single point with band energies, 3 runs (64 atoms, 16 k-points, bands at 50 k-points): 22 to 59 s each on 16 vCPUs (Intel Xeon), summing to 2.0 min.", "Together these used 4.2 vCPU-hours."]}}